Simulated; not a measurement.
{"material": "amorphous Ta₅₅Al₃₀Hf₁₅ oxide", "family": "amorphous high-κ oxides", "design": {"base": "Ta", "second": "Hf", "second_percent": 15, "third": "Al", "third_percent": 30, "fourth": null, "fourth_percent": 0, "nitrogen": 0}, "nominal_atomic_percent": {"Al": 9.6, "Hf": 4.8, "O": 68.0, "Ta": 17.6}, "method": "One cell of this glass, which learned potentials quenched from the melt and DFT then relaxed. One cell's values scatter about the glass's. Springs kept the hot anions from pairing. So fast a quench leaves more disorder than a real glass has, and the composition may really crystallise or unmix. VASP then calculated the cells in r²SCAN+rVV10 at one k-point, without spin. A cell counts as relaxed if no force is over 0.15 eV/Å. A learned potential proposes how the ions follow a strain or a field, and directions in which it slides are pinned. That can leave one cell's modulus a fifth too high. The moduli are Voigt's averages, an upper bound. Neighbours are counted within 1.32 times the cation's usual distance to its three nearest anions, and their means are over the cations. The mean bond length averages each kind of bond's median. The formation energy is from the elements' crystals and molecules, whose runs had their own cutoff and k-meshes, with no correction. The electrons' responses are plain r²SCAN's. The spectrum is of independent electrons on a finer mesh, with the empty bands raised by HSE06's shift. Tauc's line is fitted where α is 30,000 to 200,000 per cm, and no gap is given where it ends well below the cells' lowest transitions. The index is at 633 nm, from ε∞ in a finite field, with that spectrum's dispersion.", "check_against_measurements": {"summary": "Against measurements on dense films and bulk glasses of oxides and oxynitrides, this method's mean error, and its root-mean-square error in a change, were: density 1% low and 5% (45 cases); Young's modulus 18% low and 21% (29 cases); index 1% high and 3% (34 cases); dielectric constant κ 3% low and 37% (76 cases); Tauc gap 13% low and 23% (31 cases, and 1 with no value). Over amorphous materials of all sorts, they were 1% high and 2% for 50 bond lengths, and 1% high and 13% for 53 coordination numbers. No formation energy or thermal conductivity was compared.", "properties": {"density": {"bar": "met", "least_change_taken_as_resolved": "12%"}, "Young's modulus": {"bar": "missed, with an error in a change of 21% (23% among films), against a bar of 11% and 64% for predicting no change", "least_change_taken_as_resolved": "26%"}, "refractive index": {"bar": "missed, with an error in a change of 4.1% among films, against a bar of 3.5% and 19% for predicting no change", "least_change_taken_as_resolved": "7%"}, "dielectric constant κ": {"bar": "missed, with an error in a change of 37% (45% among films), against a bar of 15% and 90% for predicting no change", "least_change_taken_as_resolved": "57%"}, "Tauc gap": {"bar": "missed, with an error in a change of 23%, against a bar of 9% and 39% for predicting no change", "least_change_taken_as_resolved": "26%"}, "mean bond length": {"bar": "missed, with an error in a change of 2.7% among films, against a bar of 2% and 22% for predicting no change", "least_change_taken_as_resolved": "4%"}, "mean coordination number": {"bar": "missed, with an error in a change of 13% (15% among films), against a bar of 10% and 69% for predicting no change", "least_change_taken_as_resolved": "17%"}}}, "atoms_in_the_cell": {"Al": 10, "Hf": 5, "O": 70, "Ta": 18}, "density_g_per_cm3": 7.156, "youngs_modulus_gpa": 115.624, "mean_coordination": 5.485, "mean_bond_length_angstrom": 1.953, "formation_energy_ev_per_atom": -3.184, "static_dielectric_constant": 17.205, "refractive_index": 2.029, "tauc_gap_ev": 4.813, "bulk_modulus_gpa": 67.365, "shear_modulus_gpa": 47.624, "electronic_dielectric_constant": 3.973, "hse06_gap_between_levels_at_gamma_ev": 4.905, "failures": [], "structure_from_the_learned_potential": {"cubic_cell_side_angstrom": 10.947, "positions_angstrom": {"Al": [[4.485, 1.488, 6.572], [4.044, 8.768, 5.392], [7.499, 4.274, 5.839], [1.602, 6.244, 6.834], [10.865, 0.922, 7.242], [0.838, 8.129, 4.402], [3.222, 6.316, 4.198], [9.144, 2.177, 0.866], [9.137, 3.172, 8.688], [6.41, 0.266, 4.667]], "Hf": [[0.956, 2.453, 9.714], [0.606, 8.027, 10.598], [10.264, 8.991, 6.792], [2.28, 10.107, 8.311], [2.385, 10.935, 1.209]], "O": [[4.743, 7.82, 1.2], [9.285, 4.949, 8.786], [0.602, 7.543, 6.14], [2.417, 4.106, 1.06], [9.152, 9.524, 1.636], [1.115, 9.498, 0.778], [5.297, 9.825, 4.545], [5.878, 0.162, 9.201], [9.101, 7.636, 7.85], [6.198, 10.237, 1.374], [5.434, 3.375, 1.979], [1.034, 4.46, 9.581], [3.12, 6.517, 5.946], [6.815, 6.935, 8.279], [0.47, 1.608, 5.606], [3.737, 10.034, 2.358], [4.364, 1.114, 0.74], [7.174, 8.394, 3.114], [2.824, 2.45, 3.033], [8.325, 10.152, 9.608], [6.22, 5.904, 1.691], [0.698, 3.745, 3.985], [7.139, 9.506, 7.051], [4.791, 5.205, 7.802], [4.536, 5.147, 10.344], [5.848, 2.598, 10.411], [3.241, 0.619, 5.371], [7.203, 7.933, 10.807], [1.544, 6.576, 3.719], [9.87, 2.656, 10.293], [1.37, 0.389, 2.985], [3.571, 0.681, 7.881], [0.194, 4.74, 1.761], [5.371, 7.684, 6.234], [8.037, 10.739, 4.129], [6.599, 3.972, 4.276], [8.95, 3.293, 5.765], [10.744, 9.657, 4.636], [2.47, 6.473, 8.384], [8.777, 8.359, 5.432], [3.052, 10.715, 10.125], [2.327, 9.155, 4.672], [10.326, 7.605, 3.274], [1.995, 6.726, 0.128], [4.266, 7.684, 3.847], [7.543, 6.0, 5.701], [9.757, 7.186, 10.574], [3.464, 8.889, 7.17], [4.646, 7.647, 9.497], [7.892, 0.882, 0.716], [3.94, 4.89, 3.626], [3.007, 2.775, 9.687], [7.154, 4.066, 7.601], [8.009, 1.862, 8.496], [1.381, 1.73, 0.625], [0.907, 0.736, 8.739], [10.211, 5.361, 5.108], [10.333, 2.228, 2.11], [1.08, 4.603, 6.729], [4.433, 2.889, 5.529], [0.977, 10.365, 6.706], [7.037, 5.329, 10.129], [5.832, 1.355, 3.298], [6.186, 0.864, 6.321], [5.038, 2.514, 8.089], [9.417, 10.846, 7.246], [10.573, 2.665, 7.747], [0.706, 8.794, 8.785], [7.769, 3.144, 1.443], [8.768, 5.366, 2.833]], "Ta": [[5.185, 8.955, 2.684], [4.331, 1.325, 9.636], [10.816, 3.565, 5.774], [6.101, 1.658, 1.319], [7.288, 7.618, 6.586], [5.648, 6.733, 10.932], [5.822, 4.039, 8.889], [4.416, 3.127, 3.706], [1.089, 3.047, 2.178], [4.228, 7.019, 7.77], [10.641, 5.682, 3.342], [2.546, 5.058, 10.459], [8.824, 9.135, 3.613], [7.796, 9.763, 0.401], [7.131, 4.56, 2.541], [8.499, 6.498, 9.338], [7.414, 0.142, 8.064], [1.592, 0.067, 4.793]]}}, "structure_relaxed_by_dft": {"cubic_cell_side_angstrom": 10.873, "positions_angstrom": {"Al": [[4.483, 1.486, 6.563], [4.007, 8.846, 5.322], [7.401, 4.297, 5.757], [1.481, 6.333, 6.807], [10.839, 0.978, 7.131], [0.81, 8.13, 4.275], [3.191, 6.286, 4.204], [9.056, 2.16, 0.907], [9.104, 3.147, 8.676], [6.41, 0.308, 4.627]], "Hf": [[0.935, 2.441, 9.679], [0.941, 7.586, 10.138], [10.192, 9.002, 6.733], [2.198, 10.049, 8.225], [2.329, 10.658, 1.097]], "O": [[4.756, 7.806, 1.152], [9.188, 4.894, 8.591], [0.548, 7.575, 5.996], [2.569, 3.764, 1.42], [9.177, 9.553, 1.582], [1.301, 9.108, 0.427], [5.352, 9.761, 4.504], [5.86, 0.137, 9.163], [9.018, 7.585, 7.74], [6.156, 10.22, 1.35], [5.327, 3.356, 1.999], [1.115, 4.458, 9.753], [3.031, 6.441, 5.964], [6.754, 6.854, 8.217], [0.531, 1.703, 5.532], [3.702, 9.943, 2.331], [4.262, 1.091, 0.755], [7.166, 8.383, 2.988], [2.63, 2.218, 3.445], [8.327, 10.142, 9.517], [6.182, 5.912, 1.683], [0.659, 3.787, 3.994], [7.071, 9.464, 7.037], [4.501, 5.188, 7.933], [4.609, 5.056, 10.409], [5.793, 2.56, 10.38], [3.382, 0.513, 5.342], [7.288, 7.849, 10.688], [1.542, 6.559, 3.648], [9.798, 2.653, 10.271], [1.289, 0.275, 2.824], [3.482, 0.736, 7.827], [0.228, 4.509, 1.73], [5.283, 7.652, 6.228], [8.018, 10.746, 4.06], [6.503, 3.915, 4.254], [8.852, 3.318, 5.785], [10.656, 9.661, 4.519], [2.203, 6.836, 8.382], [8.678, 8.379, 5.37], [3.08, 10.584, 9.999], [2.298, 9.156, 4.575], [10.236, 7.548, 3.204], [2.257, 6.458, 0.313], [4.246, 7.641, 3.847], [7.455, 6.018, 5.54], [9.935, 6.996, 10.355], [3.418, 8.918, 7.062], [4.581, 7.603, 9.44], [7.827, 0.886, 0.679], [3.847, 4.819, 3.655], [3.003, 2.781, 9.739], [6.876, 4.168, 7.429], [7.859, 1.98, 8.456], [1.313, 1.603, 0.609], [0.896, 0.747, 8.656], [10.12, 5.397, 5.05], [10.17, 2.064, 2.214], [0.984, 4.69, 6.82], [4.4, 2.909, 5.562], [0.994, 10.399, 6.541], [7.049, 5.26, 10.067], [5.733, 1.365, 3.314], [6.192, 0.896, 6.291], [4.994, 2.482, 8.077], [9.338, 0.021, 7.135], [10.527, 2.672, 7.724], [0.533, 8.826, 8.536], [7.667, 3.099, 1.45], [8.726, 5.26, 2.772]], "Ta": [[5.2, 8.888, 2.655], [4.324, 1.261, 9.583], [10.71, 3.646, 5.784], [6.026, 1.632, 1.313], [7.231, 7.58, 6.525], [5.669, 6.715, 10.822], [5.746, 4.037, 8.859], [4.316, 3.053, 3.741], [1.039, 2.79, 2.294], [4.121, 7.028, 7.705], [10.601, 5.598, 3.255], [2.694, 4.713, 10.735], [8.836, 9.142, 3.55], [7.788, 9.734, 0.383], [7.036, 4.53, 2.53], [8.487, 6.455, 9.252], [7.402, 0.198, 7.982], [1.682, 0.192, 4.679]]}}, "run_times": ["melt and quench on the learned potential PET-MAD-S 1.6 (with VASP's single points, to correct its pressure), 6 runs (97 to 103 atoms): 3,412 to 7,111 s each on 4 vCPUs (AMD EPYC, Intel Xeon).", "r²SCAN+rVV10 relaxation in VASP, 6 runs (97 to 103 atoms): 498 to 3,508 s each on 16 vCPUs (AMD EPYC).", "r²SCAN response to a field in VASP, 4 runs (103 atoms): 1,654 to 2,386 s each on 16 vCPUs (AMD EPYC).", "r²SCAN+rVV10 force constants in VASP, 4 runs (103 atoms): 452 to 761 s each on 16 vCPUs (AMD EPYC, Intel Xeon).", "r²SCAN+rVV10 elastic constants in VASP, 6 runs (97 to 103 atoms): 921 to 2,188 s each on 16 vCPUs (AMD EPYC, Intel Xeon).", "HSE06 levels in VASP, 4 runs (103 atoms): 149 to 255 s each on 16 vCPUs (AMD EPYC, Intel Xeon).", "r²SCAN optical spectrum in VASP, 4 runs (103 atoms): 643 to 1,069 s each on 16 vCPUs (AMD EPYC)."]}